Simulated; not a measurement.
{"formula": "BN", "space_group": "F-43m", "property": "point defect", "of": {"defect": "B vacancy"}, "method": {"name": "r²SCAN supercell at one k-point, searched from several starting structures in PBEsol, corrected for its size, and set against HSE06's band edges", "program": "VASP 6.6.1, with our DFT code for the band edges and the permittivity, and pydefect 0.10.1 for the correction", "known_error": "This sort of defect wasn't checked systematically, but donors' levels deeper than 0.1 eV were 0.4 eV from measured ones on average, and anion vacancies' 0.6 eV, and localised holes were up to 0.8 eV too deep; formation energies were 0.5 eV off for Schottky and Frenkel pairs, nearly all in halides, and a like calculation of neutral oxygen vacancies was 0.8 eV off."}, "notes": ["At a charge of −1 or above, the vacancy's holes can bond the anions around it in many ways. So further starting structures brought those anions together, or moved one towards the empty site. The most promising new structures, if any, were also relaxed in r²SCAN, and count where it finds them clearly lower. A still lower one isn't ruled out.", "The remaining notes are on the crystal's structure and ground state.", "The measured crystal that matches it was made under high pressure, and may be only metastable at normal pressure.", "A real form can lie above another if it is made at high pressure or temperature. DFT can also misrank two forms, as r²SCAN puts rutile above anatase, and hcp Co above bcc.", "The gap in r²SCAN is typically 20 to 30% too narrow, by our tests."], "caution": "Some of these results are doubtful; see the notes after them.", "values": {"host_band_gap_eV": 5.8, "stable_charges": [-1, -2, -3], "further_charges_may_be_stable": true, "transition_levels": [{"charges": "-1/-2", "above_valence_band_eV": null, "below_conduction_band_eV": null}, {"charges": "-2/-3", "above_valence_band_eV": 4.25, "below_conduction_band_eV": 1.55, "kind": "hole localised at the defect"}], "formation_energy_with_fermi_level_at_valence_band_top_eV": {"-1": null, "-2": 11.57, "-3": 15.81}, "formation_energy_with_fermi_level_in_mid_gap_eV": null, "growth_for_these_energies": {"favours_the_defect": "most", "chemical_potentials_from_elements_at_0_K_eV": {"B": -1.61}, "in_equilibrium_with": ["N₂ gas at 1000 K and 1 bar"]}, "opposite_growth": {"chemical_potentials_from_elements_at_0_K_eV": {"B": 0.0}, "in_equilibrium_with": ["elemental B"], "adds_to_formation_energy_eV": 1.61}, "unpaired_electrons": {"-1": 2, "-2": 1, "-3": 0}}, "structure": {"cell": {"a": 3.61}, "sites": [["B", "4a", 0, 0, 0], ["N", "4c", 0.25, 0.25, 0.25]], "relaxed_in": "r²SCAN", "starting_structure": "a measured one from the Crystallography Open Database"}, "ground_state": {"method": "r²SCAN", "program": "our DFT code", "energy_above_hull_meV_per_atom": 59, "magnetic_order": "none"}, "notes_on_the_results": {"notes": ["Charges from +1 to −3 were calculated, in a supercell of 128 atoms whose images lie 10.2 Å apart. There, at one mean-value k-point, away from Γ, VASP relaxed 24 defect structures with PBEsol, and then, with r²SCAN, the best at each charge that the defect held. A relaxation stops, often at its first step in the second functional, once it is predicted to gain under 4 meV more in the first or 8 meV in the second, and that gain is counted. One that runs out of steps may have up to 50 meV left. The size correction (after Kumagai and Oba) uses a static permittivity of 6.9.", "Aligned by the mean electrostatic potential, HSE06's valence-band top lies 0.70 eV below r²SCAN's, and its conduction-band bottom 0.12 eV above r²SCAN's, whose gap is 4.98 eV with the supercell's settings. Unless it is said below, a deep level stays put while those edges move, so its depth changes by that edge's shift.", "With r²SCAN, VASP also ran the states that are stable or nearly so in a larger supercell, of 280 atoms whose images lie 13.0 Å apart, but not every run there finished and came to rest. So they all keep the first cell's energies.", "At the level (−2/−3) the hole is localised on a single N (one with 3 B neighbours). Its energy is taken from the orbital that it empties, in the distorted cell with that orbital filled, since r²SCAN would spread it out, and moves with the valence-band top from r²SCAN to HSE06.", "At a charge of −3, its 4 nearest N (at first 1.56 Å away) move about 0.1 Å outwards. At a charge of −1, with two unpaired electrons and 65% of the atoms' spin on four N, its 4 nearest N (at first 1.56 Å away) move about 0.15 Å outwards. At a charge of 0, with three unpaired electrons and 68% of the atoms' spin on four N, its 4 nearest N (at first 1.56 Å away) move about 0.15 Å outwards. At a charge of −2 the defect has the localised hole. 57% of its orbital is on one N, with 10% on another N nearby. The first N's 3 bonds to B, of 1.47 Å, lengthen by 0.05 Å.", "The following capture's numbers are only for information, and aren't settled, since the energy of one of its two charges isn't. At a charge of 0 the defect can capture an electron from the conduction-band bottom, which frees 3.57 eV. The atoms then move, by 0.4 amu^½ Å in mass-weighted distance, and give 0.44 eV to phonons, so the emission peaks at 3.13 eV. Of that relaxation, 0.17 eV is the correction for the cell's size, mostly for the ions' polarisation beyond it. The motion and its forces are only those within the cell. By the forces that set off that motion, the phonons' mean energy is 130 meV, and so the Huang–Rhys factor is 3.4. That makes the band 0.56 eV wide at half its height in the cold, and 0.56 eV at 300 K. The two states' parabolas cross 5.6 eV up, which is the classical barrier to capture without light. Any error in HSE06's gap passes into these energies.", "At a charge of −1 the second hole comes out 1.21 eV less deep than the first, but from plain r²SCAN, which tends to spread such carriers. So that charge may well lie lower, and its energy and levels aren't settled. That charge may be the lowest in mid-gap, so the energy there isn't settled. With the Fermi level at the valence-band top, N on B's site and a distant vacancy of N together cost 0.6 eV less, so there this vacancy may turn into such a pair. Whether a charge more positive than −1 is stable isn't known, since that turns on an energy that this method can't give.", "These numbers aren't settled, and are only for information. With the Fermi level at the valence-band top, the formation energy came out at 6.31 eV at a charge of 0 and 8.53 eV at −1. Counted from the valence-band top, the runs put the level (0/−1) at 2.23 eV and the level (−1/−2) at 3.04 eV. In mid-gap the formation energy came out at 5.63 eV.", "N₂ is taken as no richer than at 1000 K and 1 bar, and all else is at 0 K. With the Fermi level less than 0.52 eV below the conduction-band bottom its energy is below zero, so it would form until it had pushed the Fermi level back.", "The size correction reaches 3.2 eV, so the energy at a charge of −3 is less sure. Each charge's spin was chosen at a k-point that splits degenerate levels, and in PBEsol unless another came close there, so a higher one may be the true one. HSE06 often makes so wide a gap too narrow, by a few tenths of an eV or, in the widest, by over 2 eV, so levels may lie further from one edge or both than is given, and one just inside the true gap may be missed. The edges' error also passes into the formation energies of charged states, and of those with a shallow or localised carrier.", "The remaining notes are on the crystal's structure and ground state.", "The crystal lies 59 meV per atom above another structure of this formula, a measured one (COD 9008997) in space group P6_3/mmc, whose strongest bonds, judged by their lengths, form layers."]}, "run_times": {"this_property": ["Our DFT code, r²SCAN single point (2 atoms, 9×9×9 k-mesh): 5 s on 4 vCPUs (AMD EPYC).", "Our DFT code, HSE06 single point with band energies (2 atoms, 432 k-points, bands at 1 k-point): 8 s on 16 vCPUs (AMD EPYC).", "Our DFT code, r²SCAN single point with band energies (2 atoms, 11×11×11 k-mesh, bands at 4 k-points): 2 s on 4 vCPUs (Intel Xeon 6975P-C).", "Our DFT code, r²SCAN DFPT Γ-point phonons, permittivity and Born charges with their ground state (2 atoms, 9×9×9 k-mesh, further k-points of its own for the field's response): 5 s on 4 vCPUs (Intel Xeon 6975P-C).", "pydefect, finite-size charge corrections, 36 runs: 2 to 4 s each on 4 vCPUs, summing to 84 s.", "Its runs, timed or not, include those on the perfect crystal, and any on an element, but not those behind its hull of competing phases."]}}